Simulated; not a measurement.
{"formula": "CoRh6Ir", "space_group": "P4/mmm", "property": "orbital make-up of the electronic states", "method": {"name": "r²SCAN, with Löwdin's projections of the states", "program": "our DFT code", "known_error": "In our tests on 61 crystals, our DFT code and VASP agreed within 0.05 eV on a centre and 1 point on a share nine times in ten, but another choice of orbitals often changes a share by 10 to 60% of itself, and typically moves a centre by 0.1 eV, or by 0.3 for an early metal's d and 0.7 for a metal's p."}, "notes": ["Our DFT code projects the states on free atoms' orbitals, made orthogonal by Löwdin's method, and our own script averages over energy, so counts and shares are approximate.", "A shell's centre is the mean energy of the middle 80% of its filled states, over all its element's atoms, and its marks are the means around their 10% and 90% points. Its count includes its share of the bonds, so a formally empty shell has one too.", "Energies are from the Fermi level, and states are counted down to −12 eV. A shell may have gaps between its marks, so its centre is a mean and needn't be a level. Weight in a distant band can pull a mark far out, and the centre too.", "Densities of states are of both spins, and are converged to about 5%, except beside narrow peaks and in dips. Those at the Fermi level are averaged over about 0.1 eV, so beside a steep edge they take in its tail.", "The rest of the states lies in shells that aren't named, such as most elements' outer s, or in no orbital, as between the atoms. Most metals' empty p shells aren't projected on, so their neighbours' counts and shares take in part of that weight.", "These states are calculated without spin–orbit coupling, which would split Ir 5d.", "The remaining notes are on the crystal's structure and ground state.", "r²SCAN puts the magnetic metals Cr, Fe and Co too low in energy beside many of their compounds, so one that has been made can seem unstable, most of all where that element is among its competing phases.", "A non-collinear magnetic order, of which none was calculated, may be lower.", "r²SCAN can give a metal moments that are too large, or that the real one lacks, and can choose the wrong order."], "values": {"filled_shells": {"Co 3d": {"electrons_per_atom": 7.6, "centre_eV": -2.83, "lower_mark_eV": -5.0, "upper_mark_eV": -0.6}, "Rh 4d": {"electrons_per_atom": 8.2, "centre_eV": -3.14, "lower_mark_eV": -5.7, "upper_mark_eV": -0.7}, "Ir 5d": {"electrons_per_atom": 7.8, "centre_eV": -3.79, "lower_mark_eV": -6.0, "upper_mark_eV": -0.9}}, "states_at_the_fermi_level_per_eV_per_atom": 0.98, "mean_states_per_eV_per_atom_in_ranges_from_the_fermi_level": {"−1.5 to 0 eV": 1.26, "−0.3 to 0 eV": 1.04, "0 to 0.3 eV": 1.01, "0 to 1.5 eV": 1.08}, "shares_at_the_fermi_level_percent": {"Rh 4d": 68, "Co 3d": 13, "Ir 5d": 13, "the rest": 6}, "states_at_the_fermi_level_per_eV_per_atom_of_its_element": {"Co 3d": 1.02, "Rh 4d": 0.89, "Ir 5d": 0.98}}, "structure": {"cell": {"a": 5.357, "c": 3.771}, "sites": [["Co", "1a", 0, 0, 0], ["Rh", "2f", 0, 0.5, 0], ["Rh", "4k", 0.2486, 0.2486, 0.5], ["Ir", "1c", 0.5, 0.5, 0]], "relaxed_in": "r²SCAN", "starting_structure": "a calculated one from the Alexandria database"}, "ground_state": {"method": "r²SCAN", "program": "our DFT code", "energy_above_hull_meV_per_atom": 21, "magnetic_order": "antiferromagnetic"}, "notes_on_the_results": {"notes": ["Within 1.5 eV of the Fermi level the density of states, per eV and atom and averaged over about 0.1 eV, is highest (1.75) at +0.55 eV. Within 1.5 eV of the Fermi level it is lowest (0.29) at the upper end of that range."]}, "run_times": {"this_property": ["Our DFT code, r²SCAN single point with density of states (16 atoms, 250 k-points, 1,377-point k-mesh for the density of states, spin-polarised): 89 s on 16 vCPUs (AMD EPYC)."]}}